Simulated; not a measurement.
{"formula": "Fe3Rh", "space_group": "Fm-3m", "property": "magnetocrystalline anisotropy and orbital moments", "method": {"name": "r²SCAN with spin–orbit coupling, by second variation with a local stand-in for r²SCAN's exchange–correlation kernel in the spins' response", "program": "dft", "known_error": "We haven't tested its orbital moments against measurements."}, "notes": ["These values belong to the calculated collinear order, which may well not be the real one, and another order would have others.", "Orbital moments are means over a site's atoms, within atomic spheres, in second variation, and positive where parallel to the atom's spin.", "The finest k-mesh has 729 points, with 41 empty bands and a smearing of 0.1 eV.", "An element's sites are numbered as they come in the structure.", "The remaining notes are on the crystal's structure and ground state.", "r²SCAN puts the magnetic metals Cr, Fe and Co too low in energy beside many of their compounds, so one that has been made can seem unstable, most of all where that element is among its competing phases.", "r²SCAN can give a metal moments that are too large, or that the real one lacks, and can choose the wrong order."], "caution": "The crystal's structure or ground state is in some doubt; see the notes after the results.", "structure": {"cell": {"a": 5.862}, "sites": [["Fe", "4a", 0, 0, 0], ["Fe", "8c", 0.25, 0.25, 0.25], ["Rh", "4b", 0.5, 0.5, 0.5]], "relaxed_in": "r²SCAN", "starting_structure": "a calculated one from the Open Quantum Materials Database"}, "values": {"anisotropy_constant_MJ_per_m3": null, "spin_magnetisation_T": 2.22, "orbital_moments_μB": {"spins along a": {"Fe1": 0.049, "Fe2": 0.052, "Rh": 0.052}}}, "measured": ["Measured on Fe0.75Rh0.25 (alloy): saturation moment per atom 2.39 μB (0 K)."], "ground_state": {"method": "r²SCAN", "program": "dft", "energy_above_hull_meV_per_atom": 23, "magnetic_order": "ferromagnetic"}, "notes_on_the_results": {"notes": ["Spin–orbit coupling is added to the collinear state by second variation. In r²SCAN the spin moments within atomic spheres are Fe1 2.81, Fe2 3.12, Rh 1.00 μB.", "The crystal and its order are cubic, so to second order in the coupling no direction is favoured. The fourth-order constant that is left isn't calculated. In a metal it is usually some hundredths of a MJ/m³, but can be much more where an atom has a large orbital moment.", "The remaining notes are on the crystal's structure and ground state.", "The crystal lies 23 meV per atom above another structure of this formula, one from Alexandria in space group P4/mmm.", "The ground state leaves out spin–orbit coupling, which is strong on Rh, and can change or remove the moments, and with them the order and any gap."]}, "run_times": {"this_property": ["r²SCAN single point with force-theorem magnetic anisotropy (4 atoms, 9×9×9 k-mesh, spin-polarised): 18 s on 4 vCPUs (Intel Xeon)."]}}